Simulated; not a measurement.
{"formula": "CaMgHgPb", "space_group": "F-43m", "property": "relaxed structure and formation energy", "method": {"name": "r²SCAN", "program": "our DFT code", "known_error": "On alloys and other crystals with few anions or none in our tests, it missed measured formation enthalpies by 0.05 eV per atom and volumes by 1.5% on average. Its competing phases and elements may have used any of our builds. Put on one zero, their energies agreed within 0.13 meV per atom in nine of ten, but about one magnetic run in fifty ended in another state."}, "notes": ["A learned potential took the relaxation's first steps, and DFT finished it. No distortion of lower symmetry was looked for, except any that an order of spins or orbitals brings, so the crystal may be unstable against one.", "The hull is built from a list of measured and predicted phases of these elements, in the same method. Most of those were relaxed by a learned potential and then loosely by DFT, which in a few left the potential's cell as it was.", "Without spin–orbit coupling, which lowers free atoms of Tl, Pb, Bi and Po, the cohesive energy is too high.", "Our list of phases has no other structure of this formula, so none was compared."], "caution": "Some of these results are doubtful; see the notes after them.", "structure": {"cell": {"a": 7.42}, "sites": [["Ca", "4a", 0, 0, 0], ["Mg", "4b", 0.5, 0.5, 0.5], ["Hg", "4c", 0.25, 0.25, 0.25], ["Pb", "4d", 0.75, 0.75, 0.75]], "relaxed_in": "r²SCAN", "before_relaxation": {"source": "a calculated one from the Alexandria database", "space_group": "F-43m", "cell": {"a": 7.476}, "sites": [["Ca", "4a", 0, 0, 0], ["Mg", "4b", 0.5, 0.5, 0.5], ["Hg", "4c", 0.25, 0.25, 0.25], ["Pb", "4d", 0.75, 0.75, 0.75]]}}, "values": {"formation_energy_eV_per_atom": -0.449, "energy_above_hull_meV_per_atom": 20, "cohesive_energy_eV_per_atom": 2.22, "band_gap_eV": 0.0, "states_at_fermi_level_per_eV_per_atom": 0.07, "unenhanced_sommerfeld_coefficient_mJ_per_K2_per_mol_of_atoms": 0.16, "density_g_per_cm3": 7.68, "volume_Å3_per_atom": 25.53, "magnetic_order": "none", "formation_energy_with_spin_orbit_eV_per_atom": -0.48, "band_gap_with_spin_orbit_eV": 0.0, "states_at_fermi_level_with_spin_orbit_per_eV_per_atom": 0.06, "dimensions_of_bonding": 3, "is_polar": false, "nearest_neighbours_Å": {"Ca–Hg": 3.21, "Ca–Pb": 3.21, "Mg–Hg": 3.21}, "neighbours": {"Ca": "4 Hg at 3.21 Å, 4 Pb at 3.21 Å and 6 Mg at 3.71 Å", "Mg": "4 Hg at 3.21 Å, 4 Pb at 3.21 Å and 6 Ca at 3.71 Å", "Hg": "4 Ca at 3.21 Å and 4 Mg at 3.21 Å", "Pb": "4 Ca at 3.21 Å and 4 Mg at 3.21 Å"}, "shortest_distances_of_other_pairs_Å": {"Hg–Pb": 3.71}, "lowest_mixture_of_other_formulas": [{"formula": "CaHgPb", "space_group": "P6_3mc", "share_of_atoms": 0.375, "formation_energy_eV_per_atom": -0.523, "structure_is_by_analogy": true}, {"formula": "CaMgPb", "space_group": "Pnma", "share_of_atoms": 0.375, "formation_energy_eV_per_atom": -0.577, "structure_is_from": "the Materials Project"}, {"formula": "MgHg", "space_group": "Pm-3m", "share_of_atoms": 0.25, "formation_energy_eV_per_atom": -0.225, "structure_is_from": "the Materials Project"}], "energy_above_that_mixture_meV_per_atom": 20}, "notes_on_the_results": {"notes": ["Its filled and empty bands overlap or come close between the points of the k-mesh that was tried first. So its energy is from a series of denser meshes, the last two of which agree within 1 meV per atom.", "The values with spin–orbit coupling rest on a further run, with no atom moved. All the others leave it out. In our tests on six compounds, our DFT code and VASP differed by 0.01 eV per atom on average in the coupling's effect on the formation energy. The states vary steeply with energy near the Fermi level, so their average can be far from the density at that level itself.", "The states at the Fermi level are averaged over about 0.1 eV. Its bands overlap so little that this average may be what gives it most of them, so they and the Sommerfeld coefficient are only rough.", "The formation energy is relative to fcc Ca, hcp Mg, solid Hg and fcc Pb.", "No moments survive from a start with parallel spins.", "It has no gap, as the valence and conduction bands overlap, by at least 0.18 eV.", "With spin–orbit coupling it has no gap, as the valence and conduction bands overlap by at least 0.06 eV. Without it there is none, as they overlap by at least 0.18 eV. The two overlaps come from different k-points, so a change in them needn't all be the coupling's.", "Its bands, in r²SCAN, touch or overlap only slightly, and that functional can close a real gap."]}, "run_times": {"relaxation_and_ground_state": ["The learned potential PET-MAD, first guess at the structure, which DFT may not use (4 atoms): 12 s on 4 vCPUs (Intel Xeon).", "Our DFT code, r²SCAN single point, 5 runs (4 atoms): from 4 s (5×5×5 k-mesh, light settings) to 11 s (5×5×5 k-mesh, spin-polarised) on 4 vCPUs (Intel Xeon), summing to 38 s.", "Our DFT code, r²SCAN relaxation (4 atoms, 6×6×6 k-mesh, 4 steps): 9 s on 4 vCPUs (Intel Xeon).", "Our DFT code, r²SCAN single point with band energies, 5 runs (4 atoms, 6×6×6 k-mesh): from 6 s (bands at 11 k-points) to 28 s (bands at 261 k-points) on 4 vCPUs (Intel Xeon), summing to 71 s.", "Our DFT code, r²SCAN relaxation, 2 runs (4 atoms): 39 s (18×18×18 k-mesh, 3 steps) and 70 s (13×13×13 k-mesh, 4 steps) on 4 vCPUs (Intel Xeon).", "Our DFT code, r²SCAN single point (4 atoms, 18×18×18 k-mesh): 28 s on 4 vCPUs (Intel Xeon).", "Our DFT code, r²SCAN single point with band energies, 4 runs (4 atoms, 432 k-points): from 7 s (bands at 19 k-points) to 28 s (bands at 256 k-points) on 4 vCPUs (Intel Xeon), summing to 63 s.", "Our DFT code, r²SCAN single point with density of states (4 atoms, 11×11×11 k-mesh): 14 s on 4 vCPUs (Intel Xeon).", "Our DFT code, r²SCAN+SOC single point with density of states (4 atoms, 11×11×11 k-mesh): 49 s on 4 vCPUs (Intel Xeon).", "Our DFT code, r²SCAN+SOC single point with band energies (4 atoms, 11×11×11 k-mesh, bands at 10 k-points): 40 s on 4 vCPUs (Intel Xeon).", "Together these used 29 vCPU-minutes."]}}